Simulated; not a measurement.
{"formula": "ZrO2", "space_group": "Pca2_1", "property": "point defect", "of": {"defect": "Zr vacancy"}, "method": {"name": "r²SCAN supercell at one k-point, searched from several starting structures in PBEsol, corrected for its size, and set against HSE06's band edges, with the energies of the states that are stable or nearly so from a larger supercell of 192 atoms", "program": "VASP 6.6.1, with our DFT code for the band edges and the permittivity, and pydefect 0.10.1 for the correction", "known_error": "This sort of defect wasn't checked systematically, but donors' levels deeper than 0.1 eV were 0.4 eV from measured ones on average, and anion vacancies' 0.6 eV; formation energies were 0.5 eV off for Schottky and Frenkel pairs, nearly all in halides, and a like calculation of neutral oxygen vacancies was 0.8 eV off; those tests had no larger supercell."}, "notes": ["Charges from +2 to −4 were calculated, in a supercell of 96 atoms whose images lie 10.6 Å apart. There, at one mean-value k-point, away from Γ, VASP relaxed 79 defect structures with PBEsol, and then, with r²SCAN, the best at each charge that the defect held. A relaxation stops, often at its first step in the second functional, once it is predicted to gain under 4 meV more in the first or 8 meV in the second, and that gain is counted. One that runs out of steps may have up to 50 meV left. The size correction (after Kumagai and Oba) uses a static permittivity of 22 to 28 by axis.", "The remaining notes are on the crystal's structure and ground state.", "The gap in r²SCAN is typically 20 to 30% too narrow, by our tests."], "caution": "Some of these results are doubtful; see the notes after them.", "structure": {"cell": {"a": 5.287, "b": 5.073, "c": 5.098}, "sites": [["Zr", "4a", 0.0306, 0.2336, 0], ["O", "4a", 0.1342, 0.4323, 0.3582], ["O", "4a", 0.2294, 0.9637, 0.7512]], "relaxed_in": "r²SCAN", "starting_structure": "a calculated one from the Materials Project"}, "values": {"host_band_gap_eV": 5.5, "stable_charges": [2, 1, -1, -2, -4], "further_charges_may_be_stable": true, "transition_levels": [{"charges": "+2/+1", "above_valence_band_eV": 0.29, "below_conduction_band_eV": 5.21}, {"charges": "+1/-1", "above_valence_band_eV": 1.37, "below_conduction_band_eV": 4.12}, {"charges": "-1/-2", "above_valence_band_eV": 1.77, "below_conduction_band_eV": 3.73}, {"charges": "-2/-4", "above_valence_band_eV": 1.82, "below_conduction_band_eV": 3.67}], "formation_energy_with_fermi_level_at_valence_band_top_eV": {"+2": 5.06, "+1": 5.34, "0": 6.72, "-1": 8.09, "-2": 9.85, "-4": 13.5}, "formation_energy_with_fermi_level_in_mid_gap_eV": 2.51, "growth_for_these_energies": {"favours_the_defect": "most", "chemical_potentials_from_elements_at_0_K_eV": {"Zr": -8.98}, "in_equilibrium_with": ["O₂ gas at 1000 K and 1 bar"]}, "opposite_growth": {"chemical_potentials_from_elements_at_0_K_eV": {"Zr": -0.45}, "in_equilibrium_with": ["solid ZrO (structure by analogy)"], "adds_to_formation_energy_eV": 8.53}, "unpaired_electrons": {"+2": 0, "+1": 1, "-1": 1, "-2": 0, "-4": 0}, "capture_of_a_carrier": {"charge_before": -1, "captures": "electron", "zero_phonon_line_eV": 3.73, "relaxation_energy_eV": 1.47, "mean_phonon_energy_meV": 78, "huang_rhys_factor": 18.8, "classical_barrier_to_nonradiative_capture_eV": 0.87, "emission_peak_if_radiative_eV": 2.26, "emission_width_at_300_K_eV": 0.84}}, "ground_state": {"method": "r²SCAN", "program": "our DFT code", "energy_above_hull_meV_per_atom": 17, "magnetic_order": "none"}, "notes_on_the_results": {"notes": ["Aligned by the mean electrostatic potential, HSE06's valence-band top lies 0.73 eV below r²SCAN's, and its conduction-band bottom 0.38 eV above r²SCAN's, whose gap is 4.39 eV with the supercell's settings. Unless it is said below, a deep level stays put while those edges move, so its depth changes by that edge's shift.", "With r²SCAN, VASP also relaxed the states that are stable or nearly so in a larger supercell, of 192 atoms whose images lie 14.4 Å apart, and corrected them likewise. That changed their energies by +0.04 eV at +2, +0.05 eV at +1, −0.01 eV at 0, +0.02 eV at −1, +0.04 eV at −2, +0.03 eV at −3, +0.02 eV at −3 with the hole trapped and +0.10 eV at −4. The results include those changes, while the structures, the relaxation that follows a capture and any other state's energy are the first cell's. Counting from the valence-band top, the first cell alone gave (+2/+1) at 0.28 eV; (+1/−1) at 1.39 eV; (−1/−2) at 1.74 eV; (−2/−4) at 1.80 eV.", "The level (+1/−1) takes more than one electron at once, but there the charge 0 lies 0.00 eV higher, so near that a negative U isn't shown. The level (−2/−4) takes more than one electron at once, but there the charge −3 lies 0.08 eV higher with its hole self-trapped (and its self-interaction taken out), so near that a negative U isn't shown.", "At a charge of −4, its 7 nearest O (at first 2.04 to 2.27 Å away) move by 0.1 to 0.3 Å outwards. At a charge of −2, its 7 nearest O (at first 2.04 to 2.27 Å away) move by up to 0.5 Å outwards and 0.4 Å inwards, and two O have formed a bond of 1.49 Å. At a charge of −1, with one unpaired electron and 89% of the atoms' spin on two O, one O atom nearby moves 1.1 Å, and then has 1 O at 1.36 Å, while one other O atom moves 0.6 Å away from the site. At a charge of +1, with one unpaired electron and 80% of the atoms' spin on two O, one O atom nearby moves 1.9 Å, into the empty site, and then has 2 O at 1.32 to 1.40 Å. At a charge of +2, one O atom nearby moves 1.7 Å towards the site, and then has 2 O at 1.46 to 1.49 Å, while one other O atom moves 0.9 Å, and 5 atoms have between them formed 3 O–O bonds of 1.46 to 1.49 Å.", "At a charge of −1 the defect can capture an electron from the conduction-band bottom, which frees 3.73 eV. The atoms then move, by 2.7 amu^½ Å in mass-weighted distance, and give 1.47 eV to phonons, so the emission peaks at 2.26 eV. Of that relaxation, 0.32 eV is the correction for the cell's size, mostly for the ions' polarisation beyond it. The motion and its forces are only those within the cell. By the forces that set off that motion, the phonons' mean energy is 78 meV, and so the Huang–Rhys factor is 19. That makes the band 0.80 eV wide at half its height in the cold, and 0.84 eV at 300 K. The two states' parabolas cross 0.87 eV up, which is the classical barrier to capture without light. Any error in HSE06's gap passes into these energies. Stiff modes rule the phonons' mean energy, so the Huang–Rhys factor is a lower bound. The electron is taken from its band's edge, though by this method it first traps itself in this crystal, by perhaps 0.28 eV, which would lower the zero-phonon line by as much. In our tests in GaN, this method's emission peaks were 0.15 to 0.9 eV too low.", "At a charge of −2 or above, the vacancy's holes can bond the anions around it in many ways. So further starting structures brought those anions together, or moved one towards the empty site. The most promising new structures, if any, were also relaxed in r²SCAN, and count where it finds them clearly lower. A still lower one isn't ruled out. That near the valence-band top, and at so high a charge, (+2/+1) may not lie in the gap at all, given the error of the correction for the cell's size.", "With the Fermi level at the valence-band top, the formation energy is 11.75 eV at a charge of −3. By these runs that charge is never stable.", "O₂ is taken as no richer than at 1000 K and 1 bar, and all else is at 0 K. With the Fermi level less than 2.12 eV below the conduction-band bottom its energy is below zero, so it would form until it had pushed the Fermi level back.", "The size correction reaches 2.3 eV in the first supercell, so the energy at a charge of −4 is less sure. The level (+2/+1) lies inside r²SCAN's own valence band, and would leave the gap if it moved with that edge to HSE06's. By this method, the last hole at a charge of +2 is bound hardly more deeply, if at all, than one that traps itself in the perfect crystal, which gains 0.52 eV with its self-interaction avoided. So it may belong or pass to the host, and that charge may not be stable. Only the nearest neighbours are listed, so longer bonds may be left out. HSE06 often makes so wide a gap too narrow, by a few tenths of an eV or, in the widest, by over 2 eV, so levels may lie further from one edge or both than is given, and one just inside the true gap may be missed. The edges' error also passes into the formation energies of charged states, and of those with a shallow or localised carrier.", "The remaining notes are on the crystal's structure and ground state.", "The crystal lies 17 meV per atom above another structure of this formula, a measured one (COD 2300296) in space group P2_1/c."]}, "run_times": {"this_property": ["Our DFT code, r²SCAN single point (12 atoms, 72 k-points): 4 s on 4 vCPUs (AMD EPYC).", "Our DFT code, HSE06 single point with band energies (12 atoms, 36 k-points, bands at 8 k-points): 55 s on 16 vCPUs (Intel Xeon).", "Our DFT code, r²SCAN single point with band energies (12 atoms, 128 k-points, bands at 4 k-points): 6 s on 4 vCPUs (AMD EPYC).", "Our DFT code, r²SCAN DFPT Γ-point phonons, permittivity and Born charges with their ground state (12 atoms, 72 k-points, further k-points of its own for the field's response): 13 s on 16 vCPUs (AMD EPYC).", "pydefect, finite-size charge corrections, 85 runs: 2 to 9 s each on 4 vCPUs, summing to 3.6 min.", "Its runs, timed or not, include those on the perfect crystal, and any on an element, but not those behind its hull of competing phases."]}}